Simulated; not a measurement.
{"property": "energy of a planar fault", "host": "Au", "host_structure": "fcc", "fault": "intrinsic stacking fault on (1 1 1)", "condition": "−2% of biaxial strain", "series": ["The intrinsic stacking fault on (1 1 1) in fcc Au, by biaxial strain"], "definition": "The energy is the excess over the perfect crystal, for each unit of the fault's area. The strain lies in the fault's plane, and the crystal is free along the normal.", "method": "r²SCAN, with plane waves and PAW, in a periodic cell of 11 atoms with no vacuum, and one fault in its 27 Å. The stacking defines the structure, so none was searched for. The atoms and the cell relaxed along the normal, keeping the threefold symmetry. The plane waves faded out smoothly about a cutoff of 420 eV, with Gaussian smearing of 0.2 eV, and energies are taken to zero width. It was relaxed on 21×21×3 k-points, and its energy is on 39×39×4. The DFT code's search for lower electronic states ran on each final structure, and included magnetic ones. PBEsol, RPBE and LDA repeated it as single points on r²SCAN's structures, at 330, 330 and 330 eV. The structures were scaled by 0.990 for PBEsol, 1.018 for RPBE and 0.981 for LDA, which brings the pure host to that functional's own volume. There is no spin–orbit coupling, and no vibration or temperature. Neighbours are listed out to 3.56 Å, or to 1.22 times the nearest one's distance if that is more.", "known_errors": "Against measured intrinsic faults in eight fcc metals, three of them from compilations, the median error was 7% (11 mJ/m²) in r²SCAN, 9% in PBEsol and 21% in RPBE. Other stackings weren't checked, nor any hcp metal but Co. Cells half as long again moved 14 faults' energies by 1.2 mJ/m² (0.5%) on average, and at most by 9 (2.5%). A metal's expansion is an estimate, corrected by the finer mesh's stress and a guessed stiffness, and can differ by 0.05 Å from its relaxed structure's. The effect of strain or of carriers hasn't been checked against measurements.", "fault_energy_mJ_per_m2": {"r2SCAN": 6.4, "PBEsol": 5.1, "RPBE": 5.6, "LDA": 2.7}, "agreement": "The methods agree on the sign. They span 3.7, or 75% of their mean size.", "at_the_fault_r2SCAN": {"energy_for_each_cell_of_the_plane_meV": 2.8, "area_of_that_cell_ang2": 7.07, "on_the_coarser_mesh_mJ_per_m2": 1.3, "expansion_along_the_normal_ang": 0.02, "layers_by_cubic_or_hexagonal_stacking": "ccccchhcccc", "nearest_inequivalent_atoms": [{"element": "Au", "height_ang": -3.69, "stacking": "cubic", "neighbours_ang": "6 Au at 2.858, 6 Au at 2.958", "bader_charge_e": 0.0}, {"element": "Au", "height_ang": -1.23, "stacking": "hexagonal", "neighbours_ang": "6 Au at 2.858, 3 Au at 2.960, 3 Au at 2.966", "bader_charge_e": 0.0}]}, "perfect_crystal_r2SCAN": {"space_group": "Fm-3m (225)", "unstrained_cell_to_which_the_indices_refer": {"a_ang": 4.124, "b_ang": 4.124, "c_ang": 4.124, "alpha": 90.0, "beta": 90.0, "gamma": 90.0}, "bulk_modulus_at_fixed_shape_and_sites_GPa": 154, "stress_xx_yy_zz_GPa_tension_positive": [-3.2, -3.2, 0.0], "atoms": [{"element": "Au", "neighbours_ang": "6 Au at 2.858, 6 Au at 2.957", "bader_charge_e": 0.0}]}, "structure_r2SCAN": {"space_group": "P-3m1 (164)", "cell_ang": [[2.858, 0.0, 0.0], [1.429, 2.475, 0.0], [0.0, 0.0, 27.006]], "atoms_ang": ["Au 0.000 0.000 -0.007", "Au 2.858 1.650 2.446", "Au 1.429 0.825 4.900", "Au 0.000 0.000 7.353", "Au 2.858 1.650 9.806", "Au 1.429 0.825 12.263", "Au 2.858 1.650 14.728", "Au 1.429 0.825 17.186", "Au 0.000 0.000 19.638", "Au 2.858 1.650 22.091", "Au 1.429 0.825 24.545"]}, "run_times": ["r²SCAN relaxation of the perfect crystal, in the DFT code (1 atoms): 12 s on 8 vCPUs (AMD EPYC).", "r²SCAN relaxation of a fault, with single points of it and of the perfect crystal, in the DFT code (11 atoms): 249 s on 16 vCPUs (AMD EPYC).", "PBEsol search for the perfect crystal's volume, in the DFT code (1 atoms): 5 s on 8 vCPUs (AMD EPYC).", "PBEsol single points on r²SCAN's structures, in the DFT code (11 atoms): 302 s on 16 vCPUs (Intel Xeon).", "RPBE search for the perfect crystal's volume, in the DFT code (1 atoms): 5 s on 8 vCPUs (AMD EPYC).", "RPBE single points on r²SCAN's structures, in the DFT code (11 atoms): 274 s on 16 vCPUs (Intel Xeon).", "LDA search for the perfect crystal's volume, in the DFT code (1 atoms): 4 s on 8 vCPUs (AMD EPYC).", "LDA single points on r²SCAN's structures, in the DFT code (11 atoms): 256 s on 16 vCPUs (Intel Xeon)."]}